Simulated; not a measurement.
{"formula": "InAs", "space_group": "F-43m", "property": "spin–orbit splittings at the band edges", "method": {"name": "r²SCAN with spin–orbit coupling", "program": "dft", "known_error": "In our tests on 11 semiconductors with no atom heavier than tellurium, r²SCAN's split-off energies were typically 5% under the measured ones (in Carrier and Wei, arXiv:cond-mat/0403409), while its gaps are usually too narrow, and its spin splittings have had only one test against measurement (Sakano et al., arXiv:1205.3005)."}, "notes": ["The bands, and so the gap, were made self-consistent with spin–orbit coupling, with no atom moved."], "caution": "The crystal's structure or ground state is in some doubt; see the notes after the results.", "values": {"r²SCAN_gap_without_the_coupling_eV": 0.15, "r²SCAN_gap_with_the_coupling_eV": 0.0}, "measured": ["The measured band gap is 0.417 eV, at 2 K, by photoluminescence, on a single crystal, taken here to be of the form with space group F-43m (Carré et al., arXiv:2010.15449, 2020).", "The measured spin–orbit splitting of the valence-band top is 0.38 eV (quoted by Marchand et al., Journal of Materials Chemistry C, 2016).", "A measured gap includes the effects of vibrations and of spin–orbit coupling, which usually narrow it, and an optical one is lower again by the exciton's binding. Where the gap is indirect, a value that isn't said to be direct or indirect may be the lowest direct gap.", "Measured: band gap 0.35 eV (zincblende, 298 K, direct).", "Measured: band gap 0.35 eV (300 K).", "Measured: band gap 0.35 eV (zincblende, 300 K)."], "structure": {"cell": {"a": 6.083}, "sites": [["In", "4a", 0, 0, 0], ["As", "4c", 0.25, 0.25, 0.25]], "relaxed_in": "r²SCAN+rVV10", "starting_structure": "a measured one from the Crystallography Open Database"}, "ground_state": {"method": "r²SCAN+rVV10", "program": "dft", "energy_above_hull_meV_per_atom": 0, "magnetic_order": "none"}, "notes_on_the_results": {"notes": ["With the coupling any gap is under 0.05 eV in this functional, so there are no band edges to tell of.", "HSE06 with the coupling keeps a gap, of 0.30 eV.", "The remaining notes are on the crystal's structure and ground state.", "In r²SCAN+rVV10, a gap as narrow as this crystal's is often half the real one, or less."]}, "run_times": {"this_property": ["r²SCAN single point, 2 runs (2 atoms): 3 s (6×6×6 k-mesh) and 4 s (9×9×9 k-mesh) on 4 vCPUs (Intel Xeon).", "r²SCAN single point with band energies, 3 runs (2 atoms, 7×7×7 k-mesh): from 3 s (bands at 2 k-points) to 7 s (bands at 83 k-points) on 4 vCPUs (Intel Xeon), summing to 14 s.", "r²SCAN+SOC single point with band energies (2 atoms, 7×7×7 k-mesh, with a search for the band edges): 37 s on 4 vCPUs (Intel Xeon).", "Together these used 3.9 vCPU-minutes."]}}